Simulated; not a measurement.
{"formula": "C14H10N2O4W", "space_group": "C2/c", "property": "relaxed structure and formation energy", "method": {"name": "r²SCAN+rVV10", "program": "dft", "known_error": "On molecular and organic crystals with hydrogen in our tests, none with a Hubbard U, it put 14 formation energies 0.1 eV per atom below their measured enthalpies, and made volumes 5% too small, on average. Its competing phases and elements may have used any of our builds. Put on one zero, their energies agreed within 0.13 meV per atom in nine of ten, but about one magnetic run in fifty ended in another state."}, "notes": ["The values with spin–orbit coupling rest on a further run, with no atom moved. All the others leave it out.", "The hull is built from a list of measured and predicted phases of these elements, in the same method. Most of those were relaxed by a learned potential and then loosely by DFT, which in a few left the potential's cell as it was.", "In our tests the cohesive energies of 22 transition metals missed by 0.4 eV per atom on average, and a compound carries its elements' errors in proportion.", "The formation energy leaves out zero-point energy, which matters with so much hydrogen.", "The cohesive energy is relative to free atoms, and not to free molecules.", "An organic compound can lie far above the hull and still keep, since its bonds change only over high barriers.", "The groups are judged by their atoms' distances, and leave out bonds to metals.", "A label such as H1 counts that element's sites, in the structure's order.", "The formation energy is relative to N₂ molecules, H₂ molecules, bcc W, graphite and O₂ molecules.", "Our list of phases has no other structure of this formula, so none was compared.", "In a crystal of molecules, the gap in r²SCAN+rVV10 was typically 35 to 45% narrower than by G₀W₀ in our tests."], "values": {"formation_energy_eV_per_atom": -0.219, "energy_above_hull_meV_per_atom": 323, "cohesive_energy_eV_per_atom": 5.4, "band_gap_eV": 2.05, "gap_is_direct": false, "least_direct_gap_eV": 2.1, "density_g_per_cm3": 2.23, "volume_Å3_per_atom": 10.93, "magnetic_order": "none", "formation_energy_with_spin_orbit_eV_per_atom": -0.217, "band_gap_with_spin_orbit_eV": 2.03, "least_direct_gap_with_spin_orbit_eV": 2.08, "covalent_groups_of_non_metals_per_formula_unit": {"C5H5N": 2, "CO": 4}, "dimensions_of_bonding": 0, "is_polar": false, "nearest_neighbours_Å": {"H–C": 1.08, "C–O": 1.16, "N–C": 1.35, "W–C": 1.96}, "neighbours": {"N": "2 C at 1.35 Å (118° apart) and 1 W at 2.27 Å", "H1, H2, H3, H4 and H5": "1 C at 1.08 Å", "W": "4 C (2 at 1.96 and 2 at 2.02 Å) and 2 N at 2.27 Å [WC₄N₂ octahedron, uneven bonds, angles 84 to 94°]", "C1 and C6": "1 H at 1.08 Å, 1 N at 1.35 Å and 1 C at 1.38 Å (N–C–C 123°)", "C2, C4 and C5": "1 H at 1.08 Å and 2 C at 1.38 to 1.39 Å (C–C–C 119°)", "C3 and C7": "1 O at 1.16 to 1.17 Å and 1 W at 1.96 to 2.02 Å (O–C–W 178°)", "O1 and O2": "1 C at 1.16 to 1.17 Å"}, "lowest_mixture_of_other_formulas": [{"formula": "(NH4)2WO4", "space_group": "P2_1/c", "share_of_atoms": 0.484, "formation_energy_eV_per_atom": -1.077, "structure_is_by_analogy": true}, {"formula": "C", "share_of_atoms": 0.435}, {"formula": "CH4", "space_group": "I-43m", "share_of_atoms": 0.081, "formation_energy_eV_per_atom": -0.258, "structure_is_from": "the Materials Project"}], "energy_above_that_mixture_meV_per_atom": 323}, "structure": {"cell": {"a": 7.317, "b": 14.451, "c": 12.819, "beta": 90.48}, "sites": [["N", "8f", 0.1496, 0.2474, 0.3319], ["H", "8f", 0.0757, 0.1951, 0.908], ["H", "8f", 0.0727, 0.4559, 0.4384], ["H", "8f", 0.0839, 0.3263, 0.1479], ["H", "8f", 0.0882, 0.0525, 0.5334], ["H", "8f", 0.1032, 0.3209, 0.6757], ["W", "4e", 0, 0.1305, 0.25], ["C", "8f", 0.0622, 0.3237, 0.3653], ["C", "8f", 0.0702, 0.1876, 0.6032], ["C", "8f", 0.1476, 0.0339, 0.3166], ["C", "8f", 0.1511, 0.3965, 0.4139], ["C", "8f", 0.1615, 0.1086, 0.5706], ["C", "8f", 0.1689, 0.2576, 0.6507], ["C", "8f", 0.182, 0.1285, 0.1319], ["O", "8f", 0.2121, 0.3756, 0.9344], ["O", "8f", 0.2394, 0.0237, 0.8537]], "relaxed_in": "r²SCAN+rVV10", "before_relaxation": {"source": "a measured one from the Crystallography Open Database", "space_group": "C2/c", "cell": {"a": 7.43, "b": 14.676, "c": 13.406, "beta": 91.06}, "sites": [["N", "8f", 0.1453, 0.2483, 0.3303], ["H", "8f", 0.0468, 0.1929, 0.9055], ["H", "8f", 0.0713, 0.4421, 0.4442], ["H", "8f", 0.0753, 0.3218, 0.1434], ["H", "8f", 0.1093, 0.0674, 0.5337], ["H", "8f", 0.1218, 0.3052, 0.6704], ["W", "4e", 0, 0.1327, 0.25], ["C", "8f", 0.0591, 0.3212, 0.3655], ["C", "8f", 0.0814, 0.1874, 0.6043], ["C", "8f", 0.1416, 0.0367, 0.3155], ["C", "8f", 0.1455, 0.3915, 0.4159], ["C", "8f", 0.1723, 0.1125, 0.57], ["C", "8f", 0.1752, 0.2551, 0.6533], ["C", "8f", 0.1793, 0.1283, 0.138], ["O", "8f", 0.2198, 0.3784, 0.9247], ["O", "8f", 0.2271, 0.0204, 0.8528]]}}, "measured": ["Measured at an unlisted temperature: a = 7.430 Å, b = 14.676 Å, c = 13.406 Å and β = 91.06° (Acta Crystallographica C, 1996; COD 2005756). The relaxed volume is 7.3% smaller. In the measured cell, the relaxed fractional coordinates put every atom but H within 0.15 Å of its measured place, and every H within 0.28 Å. A measured place of H is often rough, above all where it was found with X-rays, which hardly see H and put it too near the atom that it is bonded to."], "notes_on_the_results": {"notes": ["DFT reaches this structure both by itself and after a learned potential has taken the relaxation's first steps. No distortion of lower symmetry was looked for, except any that an order of spins or orbitals brings, so the crystal may be unstable against one.", "Its volume ends 7% smaller than in the measured structure from which it began. The calculation leaves out thermal and zero-point expansion.", "The strongest bonds, judged by their lengths, form separate WC₁₄O₄N₂H₁₀ groups, and the shortest contact between those is H–H at 2.16 Å. Between atoms other than H it is O–O at 3.10 Å.", "No moments survive from a start with parallel spins.", "The band gap is indirect, from the zone-boundary point k = (0, 1, 0) to the zone-boundary point k = (0.5, 0.5, −0.5). The least direct gap lies at the zone-boundary point k = (0.5, 0.5, −0.5). Here k is in the reciprocal axes of the conventional cell."]}, "run_times": {"relaxation_and_ground_state": ["The learned potential PET-MAD, first guess at the structure, which DFT may not use (62 atoms): 19 s on 4 vCPUs (AMD EPYC).", "r²SCAN+rVV10 single point, 3 runs (62 atoms): from 10 s (12 k-points) to 26 s (18 k-points, spin-polarised) on 16 vCPUs (Intel Xeon), summing to 48 s.", "r²SCAN+rVV10 relaxation, 5 runs (62 atoms): from 8 s (16 k-points, 2 steps) to 48 s (18 k-points, 13 steps) on 16 vCPUs (Intel Xeon), summing to 1.9 min.", "r²SCAN+rVV10 single point with band energies, 2 runs (62 atoms, 16 k-points): 16 s (bands at 28 k-points) and 18 s (bands at 47 k-points) on 16 vCPUs (Intel Xeon).", "r²SCAN+rVV10+SOC single point with band energies (62 atoms, 12 k-points, bands at 11 k-points): 41 s on 16 vCPUs (Intel Xeon).", "Together these used 64 vCPU-minutes."]}}